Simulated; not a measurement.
{"formula": "NaYRuH6", "space_group": "F-43m", "property": "point defect", "of": {"defect": "Ru on Y's site"}, "method": {"name": "r²SCAN supercell at one k-point, searched from several starting structures in PBEsol, corrected for its size, and set against HSE06's band edges", "program": "VASP 6.6.1, with our DFT code for the band edges and the permittivity, and pydefect 0.10.1 for the correction"}, "notes": ["Where Ru has a partly filled d or f shell, its levels are less sure, since r²SCAN misplaces such a shell.", "H₂ is taken as no richer than at 1000 K and 1 bar, and all else is at 0 K.", "The remaining notes are on the crystal's structure and ground state.", "The gap in r²SCAN is typically 20 to 30% too narrow, by our tests."], "caution": "Some of these results are doubtful; see the notes after them.", "structure": {"cell": {"a": 6.994}, "sites": [["Na", "4a", 0, 0, 0], ["Y", "4b", 0.5, 0.5, 0.5], ["Ru", "4c", 0.25, 0.25, 0.25], ["H", "24g", 0.0075, 0.25, 0.25]], "relaxed_in": "r²SCAN", "starting_structure": "a calculated one, made by putting other elements into a structure from the Materials Project or the Crystallography Open Database and relaxing it with the learned potential PET-OMat"}, "values": {"host_band_gap_eV": 3.95, "stable_charges": [1, 0, -1, -2], "further_charges_may_be_stable": true, "transition_levels": [{"charges": "+1/0", "above_valence_band_eV": 1.8, "below_conduction_band_eV": 2.15}, {"charges": "0/-1", "above_valence_band_eV": 2.4, "below_conduction_band_eV": 1.55}, {"charges": "-1/-2", "above_valence_band_eV": 3.52, "below_conduction_band_eV": 0.43}], "formation_energy_with_fermi_level_at_valence_band_top_eV": {"+1": 5.2, "0": 7.0, "-1": 9.4, "-2": 12.92, "-3": 16.97}, "formation_energy_with_fermi_level_in_mid_gap_eV": 7.0, "growth_for_these_energies": {"favours_the_defect": "most", "chemical_potentials_from_elements_at_0_K_eV": {"Ru": 0.0, "Y": -1.1}, "in_equilibrium_with": ["H₂ gas at 1000 K and 1 bar", "elemental Na", "elemental Ru"]}, "opposite_growth": {"chemical_potentials_from_elements_at_0_K_eV": {"Ru": -0.12, "Y": -0.98}, "in_equilibrium_with": ["H₂ gas at 1000 K and 1 bar", "elemental Na", "solid YH₂ from the Materials Project"], "adds_to_formation_energy_eV": 0.24}, "unpaired_electrons": {"+1": 2, "0": 1, "-1": 0, "-2": 1}, "capture_of_a_carrier": {"charge_before": 1, "captures": "electron", "zero_phonon_line_eV": 2.15, "relaxation_energy_eV": 0.68, "mean_phonon_energy_meV": 60, "huang_rhys_factor": 11.5, "classical_barrier_to_nonradiative_capture_eV": 0.78, "emission_peak_if_radiative_eV": 1.46, "emission_width_at_300_K_eV": 0.53}}, "ground_state": {"method": "r²SCAN", "program": "our DFT code", "energy_above_hull_meV_per_atom": 0, "magnetic_order": "none"}, "notes_on_the_results": {"notes": ["Charges from +3 to −3 were calculated, in a supercell of 72 atoms whose images lie 9.9 Å apart. There, at one mean-value k-point, away from Γ, VASP relaxed 30 defect structures with PBEsol, and then, with r²SCAN, the best at each charge that the defect held. A relaxation stops, often at its first step in the second functional, once it is predicted to gain under 4 meV more in the first or 8 meV in the second, and that gain is counted. One that runs out of steps may have up to 50 meV left. The size correction (after Kumagai and Oba) uses a static permittivity of 11.8.", "Aligned by the mean electrostatic potential, HSE06's valence-band top lies 0.69 eV below r²SCAN's, and its conduction-band bottom 0.35 eV above r²SCAN's, whose gap is 2.90 eV with the supercell's settings. Unless it is said below, a deep level stays put while those edges move, so its depth changes by that edge's shift.", "At a charge of −1, it has 5 H at 1.61 to 1.85 Å, where Y had 12 H at 2.47 Å (of which 7 H are now 2.81 to 3.52 Å away), and lies 0.9 Å off the site. At a charge of −2, with one unpaired electron and 67% of the atoms' spin on one Ru, it has 5 H at 1.72 to 1.95 Å, where Y had 12 H at 2.47 Å (of which 7 H are now 2.82 to 3.60 Å away), and lies 1.0 Å off the site. At a charge of 0, with one unpaired electron and 61% of the atoms' spin on one Ru, it has 5 H at 1.62 to 1.89 Å, where Y had 12 H at 2.47 Å (of which 7 H are now 2.78 to 3.45 Å away), and lies 0.9 Å off the site. At a charge of +1, with two unpaired electrons and 66% of the atoms' spin on one Ru, it has 8 H at 1.76 to 2.66 Å, where Y had 12 H at 2.47 Å (of which 4 H are now 2.69 to 3.38 Å away), and lies 0.8 Å off the site. At a charge of +3, with two unpaired electrons and 93% of the atoms' spin on one Ru, it has 12 H at 2.44 to 2.52 Å and 4 Ru at 2.67 Å, where Y had 12 H at 2.47 Å.", "At a charge of +1 the defect can capture an electron from the conduction-band bottom, which frees 2.15 eV. The atoms then move, by 3.6 amu^½ Å in mass-weighted distance, and give 0.68 eV to phonons, so the emission peaks at 1.46 eV. Of that relaxation, 0.27 eV is the correction for the cell's size, mostly for the ions' polarisation beyond it. The motion and its forces are only those within the cell. By the forces that set off that motion, the phonons' mean energy is 60 meV, and so the Huang–Rhys factor is 11. That makes the band 0.48 eV wide at half its height in the cold, and 0.53 eV at 300 K. The two states' parabolas cross 0.78 eV up, which is the classical barrier to capture without light. Any error in HSE06's gap passes into these energies. Stiff modes rule the phonons' mean energy, so the Huang–Rhys factor is a lower bound. This isn't the light of a transition within Ru's own d or f shells, which wasn't calculated. In our tests in GaN, this method's emission peaks were 0.15 to 0.9 eV too low.", "At a charge of +3, but for the move of the valence-band top to HSE06's, holes are bound hardly more deeply than in the perfect crystal, if at all, and may lie on the host. So that charge isn't counted. Whether a charge more positive than +1 is stable isn't known, since that turns on an energy that this method can't give.", "These numbers aren't settled, and are only for information. With the Fermi level at the valence-band top, the formation energy came out at 2.88 eV at a charge of +3 and 4.07 eV at +2. Counted from the valence-band top, the runs put the level (+3/+1) at 1.16 eV.", "The size correction reaches 1.8 eV, so the energy at a charge of −3 is less sure. No charge more positive than +3 was calculated, though it may reach one, so a level may be missing, and the formation energy too high. Each charge's spin was chosen at a k-point that splits degenerate levels, and in PBEsol unless another came close there, so a higher one may be the true one. Only the nearest neighbours are listed, so longer bonds may be left out. In such a compound of Ru, HSE06's gap may be too wide as well as too narrow, and the levels' depths err with it. The edges' error also passes into the formation energies of charged states, and of those with a shallow or localised carrier."], "on_the_method": {"known_error": "This sort of defect wasn't checked systematically, but donors' levels deeper than 0.1 eV were 0.4 eV from measured ones on average, and anion vacancies' 0.6 eV; formation energies were 0.5 eV off for Schottky and Frenkel pairs, nearly all in halides, and a like calculation of neutral oxygen vacancies was 0.8 eV off."}}, "run_times": {"this_property": ["Our DFT code, r²SCAN single point (9 atoms, 5×5×5 k-mesh): 5 s on 4 vCPUs (Intel Xeon).", "Our DFT code, HSE06 single point with band energies (9 atoms, 5×5×5 k-mesh, bands at 3 k-points): 11 s on 16 vCPUs (Intel Xeon).", "Our DFT code, r²SCAN single point with band energies (9 atoms, 6×6×6 k-mesh, bands at 4 k-points): 8 s on 4 vCPUs (Intel Xeon).", "Our DFT code, r²SCAN DFPT Γ-point phonons, permittivity and Born charges with their ground state (9 atoms, 6×6×6 k-mesh, further k-points of its own for the field's response): 20 s on 16 vCPUs (Intel Xeon).", "pydefect, finite-size charge corrections, 35 runs: 1 to 4 s each on 4 vCPUs, summing to 85 s.", "Its runs, timed or not, include those on the perfect crystal, and any on an element, but not those behind its hull of competing phases."]}}